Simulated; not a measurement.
{"formula": "Rb2TlSb", "space_group": "P2_1/m", "property": "refractive index and optical absorption", "method": {"name": "r²SCAN+rVV10 by independent particles, moved to HSE06's gap, without excitons, local fields, phonons or spin–orbit coupling", "program": "dft", "known_error": "In our tests on 54 crystals with direct gaps over 1.2 eV, it missed the refractive index measured below the gap by 3% on average, while Abbe numbers were about a quarter too high, and absorption near the edge was often only half the measured."}, "notes": ["If p, d or f levels of Tl and Sb form a band edge, spin–orbit coupling mixes them, which can brighten a weak or forbidden transition, though not one that parity forbids, and can shrink the spread between polarisations.", "Coordinates of k are in the reciprocal axes of the conventional cell.", "The remaining notes are on the crystal's structure and ground state.", "Without spin–orbit coupling, a narrow gap in r²SCAN+rVV10 of a compound of Sb, Te, Hg or Tl can be too wide as well as too narrow."], "caution": "Some of these results are doubtful; see the notes after them.", "values": {"refractive_index_at_long_wavelengths": 3.04, "electronic_permittivity": 9.22, "refractive_index_at_589_nm": 2.9, "refractive_index_at_589_nm_by_polarisation": {"at 38° from c": 2.08, "at 18° from a": 3.09, "along b": 3.44}, "birefringence_at_long_wavelengths": 1.024, "birefringence_at_589_nm": 1.359, "abbe_number": null, "onset_of_direct_absorption_at_1_per_μm_eV": 0.91, "onset_above_band_gap_eV": 0.02, "onset_of_direct_absorption_at_10_per_μm_eV": 1.55, "direct_absorption_at_589_nm_per_μm": 24, "efficiency_of_an_ideal_solar_cell_0.5_μm_thick_by_direct_absorption_percent": 28.6}, "structure": {"cell": {"a": 7.374, "b": 4.733, "c": 10.482, "beta": 109.55}, "sites": [["Rb", "2e", 0.2119, 0.25, 0.4254], ["Rb", "2e", 0.7318, 0.25, 0.927], ["Tl", "2e", 0.643, 0.25, 0.2818], ["Sb", "2e", 0.1529, 0.25, 0.7834]], "relaxed_in": "r²SCAN+rVV10", "starting_structure": "a calculated one from the Alexandria database"}, "ground_state": {"method": "r²SCAN+rVV10", "program": "dft", "energy_above_hull_meV_per_atom": 0, "magnetic_order": "none"}, "notes_on_the_results": {"notes": ["Every transition is moved up by 0.25 eV, which makes the least direct gap 0.90 eV, as in HSE06. That is also its band gap, to within 0.02 eV.", "The transition across r²SCAN+rVV10's least direct gap, at a point near k = (0.3, 0, −0.13), is weak: its Kane energy 2|p|²/m is 0.64 eV, as a mean over polarisations. The first transition at that point whose mean Kane energy is 1 eV or more lies 1.19 eV higher.", "Some polarisation reaches 1 per μm at 0.90 eV, and at 1.26 eV all of them do, a spread of 0.36 eV. The first polarisation lies at 19° from a and the last at 45° from c, 84° apart.", "Up to 8 eV, the mean ε₂, smoothed by 0.1 eV, has peaks of 11 at 1.7 eV, 9.3 at 2.6 eV, 8.2 at 3.9 eV and 3.7 at 7.4 eV.", "Light of 589 nm lies above the direct gap, so the index there is the real part of a complex one, which we haven't tested and which can change fast with the wavelength. The mean index rises by 0.2145 from 656 to 486 nm, for an Abbe number of 8.9, which doesn't count, since the crystal absorbs at or near those wavelengths.", "Sunlight (AM1.5G) offers 52.1 mA/cm² above the band gap of 0.89 eV, of which a film 500 nm thick on a mirror, with no reflection at its front, absorbs 51.7. With only the radiative loss of a perfect absorber with that gap, a film's efficiency would be 28.6%.", "Spin–orbit coupling, which is left out, narrows the least direct gap by 0.08 eV, and may move the onsets by as much.", "The onsets share the error of HSE06's gap. In our tests on 27 semiconductors to which it gave under 1 eV, HSE06 missed the measured gap by 0.2 eV on average."]}, "run_times": {"this_property": ["HSE06 single point with band energies (8 atoms, 50 k-points, bands at 10 k-points): 22 s on 16 vCPUs (AMD EPYC).", "r²SCAN+rVV10 single point with independent-particle optics (8 atoms, 96 k-points, 48-point k-mesh for the optics, 104 bands, k·p interpolation between the k-points): 46 s on 4 vCPUs (AMD EPYC).", "r²SCAN+rVV10 single point with independent-particle optics (8 atoms, 96 k-points, 1 k-point for the optics, 16 empty bands): 29 s on 4 vCPUs (AMD EPYC).", "Together these used 11 vCPU-minutes."]}}